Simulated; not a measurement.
{"formula": "C10H10LiNO3", "space_group": "C2", "property": "large polarons", "method": {"name": "r²SCAN+rVV10, by Fröhlich's model and Feynman's solution of it, from the band masses, the Born charges and the vibrations at Γ, with the response to a field in r²SCAN", "program": "dft", "known_error": "In our tests on six simple semiconductors and halides, the electrons' coupling lay within 20% of the value that follows from measurements in five (listed by Devreese, arXiv:cond-mat/0004497) and was half of it in CuCl (whose measured phonon we took from memory), and holes, edges of d or f bands and compounds of Pb, Bi or Po weren't tested."}, "notes": ["Masses are in electron masses, at the polar phonons' energy from each band edge, and α is the Fröhlich coupling. The model leaves out short-range forces, which can trap a carrier whatever its α.", "Here k is in the reciprocal vectors of the cell that is given.", "The remaining notes are on the crystal's structure and ground state.", "The gap in r²SCAN+rVV10 is typically 20 to 30% too narrow, by our tests."], "caution": "Some of these results are doubtful; see the notes after them.", "structure": {"cell": {"a": 14.362, "b": 5.045, "c": 13.557, "beta": 112.73}, "sites": [["Li", "4c", 0.1913, 0.0058, 0.01], ["C", "4c", 0.0045, 0.2224, 0.7492], ["C", "4c", 0.0043, 0.3752, 0.1583], ["C", "4c", 0.0959, 0.5121, 0.9105], ["C", "4c", 0.127, 0.7083, 0.626], ["C", "4c", 0.1297, 0.524, 0.549], ["C", "4c", 0.154, 0.6041, 0.2873], ["C", "4c", 0.1943, 0.6949, 0.7305], ["C", "4c", 0.2018, 0.3278, 0.5792], ["C", "4c", 0.2271, 0.8093, 0.3145], ["C", "4c", 0.2297, 0.9953, 0.2347], ["O", "4c", 0.0952, 0.7571, 0.9217], ["O", "4c", 0.166, 0.9824, 0.138], ["O", "4c", 0.1716, 0.3619, 0.9506], ["N", "4c", 0.0844, 0.5733, 0.1921], ["H", "4c", 0.0219, 0.2341, 0.1064], ["H", "4c", 0.0239, 0.3532, 0.6958], ["H", "4c", 0.0637, 0.0756, 0.7824], ["H", "4c", 0.0652, 0.1162, 0.2963], ["H", "4c", 0.0709, 0.8655, 0.6022], ["H", "4c", 0.075, 0.5366, 0.4675], ["H", "4c", 0.0871, 0.7145, 0.1378], ["H", "4c", 0.1556, 0.4659, 0.3493], ["H", "4c", 0.1926, 0.8372, 0.7898], ["H", "4c", 0.2055, 0.1828, 0.5214]], "relaxed_in": "r²SCAN+rVV10", "starting_structure": "a measured one from the Crystallography Open Database"}, "values": {"electron_frohlich_coupling": null, "electron_polaron_binding_meV": null, "electron_polaron_mass_m_e": null, "hole_frohlich_coupling": 3.29, "hole_polaron_binding_meV": 180, "hole_polaron_mass_m_e": 15, "mean_longitudinal_polar_phonon_meV": 53}, "ground_state": {"method": "r²SCAN+rVV10", "program": "dft", "energy_above_hull_meV_per_atom": 158, "magnetic_order": "none"}, "notes_on_the_results": {"notes": ["ε∞ is 2.90 and ε₀ is 3.73, and 1/ε∞ − 1/ε₀, as a mean over directions, is 0.0777. The longitudinal polar modes that screen most lie between 14 and 193 meV. One mean stands for them only roughly.", "Electrons, at the zone-boundary point k = (1, 0, −0.5): by our interpolation, one of their bands is flat, or curves the other way, in some direction, so no mass is given, and the model isn't applied.", "Holes, at the zone-boundary point k = (0, 0, 0.5): the conductivity mass is 7.2, and α uses ⟨√m⟩² = 5.2. Summed over the polar modes, α is 3.29, and with a mean phonon of 52 meV the length √(ħ/2mω) is 3.7 Å. The polaron is bound by 180 meV, and its mass is 15. By direction and band, the masses run from about 3.3 to 12 or more, so one mass stands for them only roughly. So heavy a carrier, with so short a length, may really be a small polaron, which this model doesn't describe.", "Each band within 0.12 eV of an edge is calculated out to 0.4 Å⁻¹ from it, and interpolated smoothly between the calculated directions. The conductivity mass is from the carriers' mean squared speed in those bands, by Boltzmann's weights. Their kT is set to two fifths of the phonons' energy, so that a parabolic band's current would be carried at that energy.", "For the coupling and the range of masses, a band is taken as a parabola in each direction, which understates α and the polaron's mass where it flattens further out. Where it doesn't reach the phonons' energy, the parabola is fitted where it comes nearest to that, and is rough. In the coupling, a split-off band counts by its Boltzmann factor at 300 K, or is left out if it's over 0.04 eV away and flat in some direction. A polaron's mass is the conductivity mass times the factor that Feynman's whole solution gives for the ellipsoid that best fits its band.", "The lowest vibration at Γ, at 36 cm⁻¹, is too near zero to tell whether the crystal would distort.", "The remaining notes are on the crystal's structure and ground state.", "Its volume ends 5% smaller than in the measured structure from which it began. The calculation leaves out thermal and zero-point expansion."]}, "run_times": {"this_property": ["r²SCAN+rVV10 finite-difference Γ-point phonons with their ground state (50 atoms, 36 k-points): 24 min on 16 vCPUs (Intel Xeon).", "r²SCAN DFPT permittivity and Born charges with their ground state (50 atoms, 36 k-points, further k-points of its own for the field's response): 29 s on 16 vCPUs (Intel Xeon).", "r²SCAN+rVV10 single point with band energies, 2 runs (50 atoms, 25 k-points, bands at 105 k-points): 39 to 68 s each on 16 vCPUs (Intel Xeon).", "Together these used 6.9 vCPU-hours."]}}